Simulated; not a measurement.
{"formula": "Zn3Se2S", "space_group": "Cc", "property": "point defect", "of": {"defect": "S on Zn's site", "site": ["Zn", "4a", 0.0186, 0.4165, 0.0135]}, "method": {"name": "DD-RSH-CAM supercell at one k-point, with the atoms held where r²SCAN left them after a search in PBEsol, and corrected for its size", "program": "VASP 6.6.1, with our DFT code for the band gap and the permittivities, and pydefect 0.10.1 for the correction"}, "notes": ["Charges from +4 to −2 were calculated, in a supercell of 48 atoms whose images lie 10.4 Å apart. There, at one mean-value k-point, away from Γ, VASP relaxed 25 defect structures with PBEsol, and then, with r²SCAN, the best at each charge that the defect held. A relaxation stops, often at its first step in the second functional, once it is predicted to gain under 4 meV more in the first or 8 meV in the second, and that gain is counted. One that runs out of steps may have up to 50 meV left. The size correction (after Kumagai and Oba) uses a static permittivity of 9.2. Of three sites it is on the one that is lowest at a charge of +4, by 0.03 and 0.23 eV in PBEsol. Its other charges were started only there, and on another site its levels may differ.", "Only the nearest neighbours are listed, so longer bonds may be left out.", "The remaining notes are on the crystal's structure and ground state.", "The gap in r²SCAN is typically 20 to 30% too narrow, by our tests."], "caution": "Some of these results are doubtful; see the notes after them.", "structure": {"cell": {"a": 6.825, "b": 11.823, "c": 6.822, "beta": 109.44}, "sites": [["Zn", "4a", 0, 0.0775, 0], ["Zn", "4a", 0.0034, 0.2432, 0.513], ["Zn", "4a", 0.0186, 0.4165, 0.0135], ["Se", "4a", 0.3817, 0.084, 0.1335], ["Se", "4a", 0.3826, 0.2521, 0.6334], ["S", "4a", 0.3823, 0.4187, 0.1342]], "relaxed_in": "r²SCAN", "starting_structure": "a calculated one from the Alexandria database"}, "values": {"host_band_gap_eV": 3.31, "stable_charges": [2, 1, 0, -1, -2], "transition_levels": [{"charges": "+2/+1", "above_valence_band_eV": 0.37, "below_conduction_band_eV": 2.94}, {"charges": "+1/0", "above_valence_band_eV": 0.8, "below_conduction_band_eV": 2.51}, {"charges": "0/-1", "above_valence_band_eV": 2.02, "below_conduction_band_eV": 1.3}, {"charges": "-1/-2", "above_valence_band_eV": 2.24, "below_conduction_band_eV": 1.07}]}, "ground_state": {"method": "r²SCAN", "program": "our DFT code", "energy_above_hull_meV_per_atom": 5, "magnetic_order": "none"}, "notes_on_the_results": {"notes": ["VASP then ran DD-RSH-CAM on five of the defect's structures and on the perfect cell, with the atoms held. Those are the states that were stable in r²SCAN or might become so, and the hybrid hasn't tested any other charge. The valence-band top is the perfect cell's highest level, moved by r²SCAN's step from its k-point to the true top, and the gap of 3.3 eV is DD-RSH-CAM's by our DFT code. DD-RSH-CAM's share of exact exchange falls from 100% at short range to 16% at long range, which is the inverse of the crystal's electronic permittivity, and is half way between at 0.4 Å.", "As the Fermi level rises through the gap, the defect's charge goes from +2 to +1, then 0, then −1, then −2. (+2/+1) lies 0.37 eV above the valence-band top and 2.94 eV below the conduction-band bottom. (+1/0) lies 0.80 eV above the valence-band top and 2.51 eV below the conduction-band bottom. (0/−1) lies 2.02 eV above the valence-band top and 1.30 eV below the conduction-band bottom. (−1/−2) lies 2.24 eV above the valence-band top and 1.07 eV below the conduction-band bottom.", "Counting from the valence-band top, the study from r²SCAN's energies, in HSE06's gap of 2.7 eV, has (+2/+1) at 0.10 eV; (+1/0) at 0.53 eV; (0/−1) at 1.59 eV; (−1/−2) at 1.85 eV. That puts (+2/+1) 2.58 eV, (+1/0) 2.14 eV, (0/−1) 1.08 eV and (−1/−2) 0.82 eV below HSE06's conduction-band bottom.", "At a charge of +2, it has 3 Se at 2.37 to 2.42 Å and 1 S at 2.71 Å, where Zn had 1 S at 2.34 Å and 3 Se at 2.45 Å. At a charge of +1, with one unpaired electron and 78% of the atoms' spin on two S and two Se, it has 3 Se at 2.36 to 2.50 Å, where Zn had 1 S at 2.34 Å and 3 Se at 2.45 Å (of which 1 S is now 3.02 Å away), and lies 0.5 Å off the site. At a charge of 0, it has 3 Se at 2.39 to 2.50 Å, where Zn had 1 S at 2.34 Å and 3 Se at 2.45 Å (of which 1 S is now 3.25 Å away), and lies 0.9 Å off the site. At a charge of −1, with one unpaired electron and 52% of the atoms' spin on one S, it has 1 S at 2.10 Å and 1 Zn at 2.47 Å, where Zn had 1 S at 2.34 Å and 3 Se at 2.45 Å (of which 3 Se are now 2.90 to 3.42 Å away), and lies 1.3 Å off the site, and one S atom has moved 0.8 Å away from the defect's site. At a charge of −2, it has 1 S at 2.11 Å and 1 Zn at 2.28 Å, where Zn had 1 S at 2.34 Å and 3 Se at 2.45 Å (of which 3 Se are now 2.89 to 3.50 Å away), and lies 1.5 Å off the site, and one S atom has moved 1.0 Å away from the defect's site.", "At a charge of +2, DD-RSH-CAM leaves a force of 0.7 eV/Å, net of any in the perfect cell, on an atom, so that state might gain up to some tenths of an eV by relaxing.", "The charge −1 is stable by only 0.11 eV, which is within this method's error, so it may not be stable at all."], "on_the_method": {"known_error": "This sort of defect wasn't checked systematically, but donors' levels deeper than 0.1 eV were 0.4 eV from measured ones on average, and anion vacancies' 0.2 eV."}}, "run_times": {"this_property": ["Our DFT code, r²SCAN DFPT permittivity and Born charges with their ground state (12 atoms, 4×4×4 k-mesh, 6×6×6 k-mesh for the density and further k-points of its own for the field's response): 1.8 min on 16 vCPUs (AMD EPYC).", "Our DFT code, RPA@r²SCAN dielectric matrix at one q-point with its ground state (12 atoms, 3 k-points, 1,083 empty bands, 150 eV screening cutoff): 39 s on 16 vCPUs (AMD EPYC).", "Our DFT code, DD-RSH-CAM single point (12 atoms, 36 k-points): 78 s on 16 vCPUs (AMD EPYC).", "Our DFT code, DD-RSH-CAM's screened stand-in single point with band energies (12 atoms, 36 k-points, bands at 1 k-point): 69 s on 16 vCPUs (AMD EPYC).", "Our DFT code, r²SCAN single point (12 atoms, 36 k-points): 8 s on 4 vCPUs (AMD EPYC 9R45).", "Our DFT code, HSE06 single point with band energies (12 atoms, 36 k-points, bands at 1 k-point): 87 s on 16 vCPUs (AMD EPYC).", "Our DFT code, r²SCAN single point with band energies (12 atoms, 80 k-points, bands at 4 k-points): 19 s on 4 vCPUs (Intel Xeon).", "Our DFT code, r²SCAN DFPT Γ-point phonons, permittivity and Born charges with their ground state (12 atoms, 4×4×4 k-mesh, 6×6×6 k-mesh for the density and further k-points of its own for the field's response): 2.6 min on 16 vCPUs (AMD EPYC).", "pydefect, finite-size charge corrections, 28 runs: 2 to 3 s each on 4 vCPUs, summing to 69 s.", "Its runs, timed or not, include those on the perfect crystal, and the semilocal search for the defect's structures."]}}